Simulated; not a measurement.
{"step": "CH3CCHCCH2* → CH2CCHCCH2* + H*", "face": "Al₃Sc(111)", "about": "Part of a network of reactions for the thermal atomic layer deposition of Al3Sc on itself. The slab was cut from the crystal at rev-vdW-DF2's lattice (a = 4.094 Å), and is 7.3 Å thick, with its lowest 50% of atoms held and Al and Sc outermost. In rev-vdW-DF2 it had the lowest surface energy of 9 endings of 5 low-index faces that aren't polar, each in its smallest cell, at chemical potentials midway between those of the film's equilibria with its two neighbouring solids. In rev-vdW-DF2's tests of this slab with Cl, CO and an adatom, a finer k-mesh than the energies' moved an energy of adsorption by up to 0.03 eV (2.3%), a wider cell (where the site was the same) by 0.04 eV (2.8%), and more held layers by 0.11 eV (7.6%), where the percentages are of those energies' mean size.", "method": "Plane-wave PAW DFT in our DFT code. rev-vdW-DF2 made the structures and vibrations, from starts that learned potentials proposed, and r²SCAN+rVV10, optB88-vdW and RPBE are single points on those structures. optB88-vdW is close kin to rev-vdW-DF2, so their agreement shows little, and RPBE has no dispersion, so it binds large fragments too weakly. A star marks what is adsorbed. Each fragment is alone in its cell on a clean face, where a film that grows is crowded and rough. Energies are electronic, with no zero-point energy unless they say so. The slab is Al48Sc16, with its lowest 32 atoms held, in a cell of 1.16 nm² by 25 Å, with a dipole correction. Its k-mesh is 2×2 shifted for structures and 3×3 shifted for energies, which are extrapolated from a Gaussian smearing of 0.2 eV. Each energy had a search for lower electronic states. rev-vdW-DF2's also tested for a magnet, and the other methods have spin only where it found one. Wavenumbers are with the slab held still, so by the reduced mass the stretch of a bond to one of its atoms is too low, by up to about half where that atom is much the lighter. Reactants and products are each at their lowest found, and apart, from runs that aren't among those timed here. Atoms count as bonded within 1.22 times the sum of their covalent radii plus 0.1 Å, and hollows of different stacking aren't told apart.", "search": "The learned potential PET-MAD began 18 scans and 40 guesses with the bonds half made, and refined the lowest, which it also tried at 24 other places. Another learned potential climbed from 32 copies of the lowest tops. DFT tried 2 of the lowest paths, and a lower one may exist. Moves between sites and conformers are taken to be faster than the step. One calculator jumped between all these structures, which is the likely cause of any warning on its trajectory's energy.", "known_errors": ["Against 15 barriers of small molecules on Ru, Rh, Ir and NiAl, derived from measurements (three are those of functionals that match molecular beams, one of them RPBE), the mean absolute error was 0.41 eV (46% of the mean size) in rev-vdW-DF2, 0.50 (55%) in r²SCAN+rVV10, 0.35 (39%) in optB88-vdW and 0.16 (18%) in RPBE. On average rev-vdW-DF2 put the 7 from the gas 0.56 eV (77%) too low, the 5 splittings on the surface 0.29 eV (31%) too low and the 3 recombinations 0.28 eV (22%) too high. In rev-vdW-DF2, 29 differences between them of over 0.2 eV (0.87 on average) were 58% off, and 86% had the right sign. So rev-vdW-DF2 missed our pass mark (0.2 eV and 25%, with differences under 50% off and 85% right in sign). RPBE met it. Trends between faces are barely tested. No measured case had a halogen, a precursor or a large ligand, or was on Mo or a silicide.", "A random 162 steps were searched again on PET-MAD alone, about three times as hard and from another seed. In rev-vdW-DF2 its top was over 0.1 eV lower (about 14% of a typical barrier) in 24, and that much higher in 11. Only 10 of the lower ones were converged saddles that lead to the products, and those were at most 0.5 eV lower.", "As a test of the program alone, VASP made r²SCAN+rVV10 single points on the same structures for 1099 steps of smaller fragments without spin. Its barriers differed from our DFT code's by a mean 0.004 eV (0.6% of their mean size), and by at most 0.03."], "outcome": "The top is a saddle that was converged on DFT's forces, with a negative curvature along its mode. DFT relaxations from its two sides gave the structures before and after it. Those could stop at 0.05 eV/Å, so either may be a shelf and no true minimum.", "top_above_the_reactants_eV": {"rev-vdW-DF2": 0.86, "r²SCAN+rVV10": 0.91, "optB88-vdW": 0.88, "RPBE": 0.92, "range": "0.06 eV, 7% of their mean size (0.05 eV without RPBE)"}, "reaction_energy_eV": {"rev-vdW-DF2": 0.25, "r²SCAN+rVV10": 0.2, "optB88-vdW": 0.24, "RPBE": 0.31, "range": "0.11 eV, 44% of their mean size (0.05 eV without RPBE)", "signs": "agree"}, "rates": {"about": "By transition-state theory, at kT/h over the highest in free energy of the top and the two sides, with no tunnelling, diffusion or count of equivalent paths. Where two fragments meet, a constant is per site, and is to be multiplied by both coverages. The adsorbate's atoms vibrate harmonically on a rigid slab, with imaginary modes and those under 50 cm⁻¹ raised to that, which understates the entropy of what is loosely bound.", "°C": [200, 300, 400], "forward": {"rev-vdW-DF2_zero_point_change_to_the_top_eV": -0.17, "rev-vdW-DF2_prefactor_over_the_top_at_300_°C_per_s": "5.2e+12", "log10_rate_constant_per_s": {"rev-vdW-DF2": [5.3, 6.6, 7.6], "r²SCAN+rVV10": [4.8, 6.2, 7.2], "optB88-vdW": [5.0, 6.4, 7.4], "RPBE": [4.6, 6.1, 7.1], "range": [0.7, 0.5, 0.5], "range_without_RPBE": [0.5, 0.4, 0.4]}}, "backward": {"rev-vdW-DF2_zero_point_change_to_the_top_eV": -0.04, "rev-vdW-DF2_prefactor_over_the_top_at_300_°C_per_s": "1.8e+13", "log10_rate_constant_per_s": {"rev-vdW-DF2": [7.1, 8.2, 9.0], "r²SCAN+rVV10": [6.0, 7.3, 8.3], "optB88-vdW": [6.7, 7.9, 8.7], "RPBE": [7.1, 8.2, 9.0], "range": [1.1, 0.9, 0.7], "range_without_RPBE": [1.1, 0.9, 0.7]}}}, "in_rev-vdW-DF2": {"apart": {"CH3CCHCCH2*": "C to 1 Sc (×2); C to 1 Al and 1 Sc; C to 1 Al; C to 2 Al and 1 Sc; H to 1 Sc", "CH2CCHCCH2*": "C to 1 Al and 1 Sc (×2); C to 1 Sc; C to 2 Al and 1 Sc; C to 1 Al", "H*": "H to 2 Al and 1 Sc"}, "along_the_path": {"before": {"eV_against_the_top_on_the_structures_mesh": -0.86, "parting_C8–H9_Å": 1.12, "bonded": "C to 1 Sc (×2); C to 1 Al and 1 Sc; C to 1 Al; C to 2 Al and 1 Sc; H to 1 Sc"}, "top": {"eV_against_the_top_on_the_structures_mesh": 0.0, "parting_C8–H9_Å": 1.65, "bonded": "C to 1 Sc (×2); C to 1 Al and 1 Sc; C to 1 Al; C to 2 Al and 1 Sc; H to 1 Sc"}, "after": {"eV_against_the_top_on_the_structures_mesh": -0.54, "parting_C8–H9_Å": 2.95, "bonded": "C to 1 Sc (×2); C to 1 Al and 1 Sc (×2); C to 1 Al; H to 2 Al and 1 Sc"}}, "at_the_top": {"bonds_to_the_slab_Å": {"C1–Sc(s)": [2.53], "C4–Al(s)": [2.04], "C4–Sc(s)": [2.51], "C5–Al(s)": [2.2], "C7–Al(s)": [2.09, 2.34], "C7–Sc(s)": [2.54], "C8–Sc(s)": [2.36], "H9–Sc(s)": [1.96]}, "own_bonds_Å": {"C1–C4": 1.39, "C4–C5": 1.45, "C5–C7": 1.47, "C7–C8": 1.43}, "bader_charge_e": -2.7, "bader_charges_e": {"C1": -0.23, "C4": -0.72, "C5": -0.36, "C7": -0.87, "C8": -0.18}, "work_function_eV": {"clean": 4.43, "with_it": 4.18}, "d_band_centre_of_the_bonded_atoms_when_clean_eV": 1.95, "largest_move_of_a_slab_atom_Å": 0.28, "wavenumbers_cm-1": "1042i 119 173 201 231 274 306 324 408 413 496 514 558 611 749 781 825 900 973 1019 1120 1158 1201 1272 1341 1357 1410 1451 2875 2914 2978 3034 3074", "structure_Å": "C1 0.00 0.00 2.30; H2 -0.11 -1.09 2.30; H3 0.66 0.41 3.07; C4 -0.88 0.81 1.60; C5 -0.84 2.24 1.81; H6 -0.13 2.57 2.59; C7 -1.86 3.23 1.46; C8 -1.68 4.50 2.12; H9 -0.55 5.38 1.31; H10 -2.55 5.19 2.15; H11 -1.06 4.56 3.01; Sc(s) 0.92 0.23 -0.05; Al(s) -2.04 0.15 0.05; Al(s) -0.32 2.80 -0.25; Sc(s) -1.89 5.22 -0.12; Al(s) -3.38 2.69 0.14"}}, "run_times": ["a search for a fragment's poses with the learned potential PET-MAD (75 atoms): 549 s on 16 vCPUs (AMD EPYC).", "a search for a step's saddles with the learned potential PET-MAD (75 atoms): 722 s on 16 vCPUs (AMD EPYC).", "rev-vdW-DF2 search for a saddle and its ends in our DFT code, with the learned potential PET-MAD choosing the steps (75 atoms): 455 s on 16 vCPUs (AMD EPYC).", "rev-vdW-DF2 relaxation of a slab in our DFT code (64 atoms): 17 s on 16 vCPUs (AMD EPYC).", "rev-vdW-DF2 single point on a slab in our DFT code, with a search for lower electronic states, 3 runs (64 to 75 atoms): 14 to 587 s each on 16 vCPUs (AMD EPYC, Intel Xeon).", "r²SCAN+rVV10 single point on a slab in our DFT code, with a search for lower electronic states, 2 runs (64 to 75 atoms): 59 to 96 s each on 16 vCPUs (AMD EPYC).", "optB88-vdW single point on a slab in our DFT code, with a search for lower electronic states, 2 runs (64 to 75 atoms): 23 to 36 s each on 16 vCPUs (AMD EPYC).", "RPBE single point on a slab in our DFT code, with a search for lower electronic states, 2 runs (64 to 75 atoms): 12 to 35 s each on 16 vCPUs (AMD EPYC, Intel Xeon).", "searches for saddles and their ends with a learned potential, and not DFT (75 atoms): 21 s on one shared H100.", "rev-vdW-DF2 force constants of an adsorbate by finite differences in our DFT code, 2 runs (75 atoms): 260 to 432 s each on 16 vCPUs (AMD EPYC, Intel Xeon)."]}